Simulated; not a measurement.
{"formula": "CuNiSeS", "space_group": "R3m", "property": "relaxed structure and formation energy", "method": {"name": "r²SCAN", "program": "dft", "known_error": "On magnetic metals in our tests, it missed measured formation enthalpies by 0.08 eV per atom and volumes by 2% on average. Its competing phases and elements may have used any of our builds. Put on one zero, their energies agreed within 0.13 meV per atom in nine of ten, but about one magnetic run in fifty ended in another state."}, "notes": ["A learned potential took the relaxation's first steps, and DFT finished it. No distortion of lower symmetry was looked for, except any that an order of spins or orbitals brings, so the crystal may be unstable against one.", "The hull is built from a list of measured and predicted phases of these elements, in the same method. Most of those were relaxed by a learned potential and then loosely by DFT, which in a few left the potential's cell as it was.", "In our tests the cohesive energies of 22 transition metals missed by 0.4 eV per atom on average, and a compound carries its elements' errors in proportion.", "The states at the Fermi level are averaged over about 0.1 eV.", "Our list of phases has no other structure of this formula, so none was compared.", "Without a U, r²SCAN can turn an insulating sulfide or selenide with moments into a metal, as r²SCAN did GaV₄S₈ in our tests, though most such metals had no gap in HSE06 either.", "r²SCAN can give a metal moments that are too large, or that the real one lacks, and can choose the wrong order."], "caution": "Some of these results are doubtful; see the notes after them.", "values": {"formation_energy_eV_per_atom": -0.287, "energy_above_hull_meV_per_atom": 65, "cohesive_energy_eV_per_atom": 3.79, "band_gap_eV": 0.0, "states_at_fermi_level_per_eV_per_atom": 0.69, "unenhanced_sommerfeld_coefficient_mJ_per_K2_per_mol_of_atoms": 1.62, "density_g_per_cm3": 5.33, "volume_Å3_per_atom": 18.18, "magnetic_order": "antiferromagnetic", "kind_of_order_is_decided_in_this_method": true, "net_moment_μB_per_formula_unit": 0.0, "dimensions_of_bonding": 3, "is_polar": true, "nearest_neighbours_Å": {"Ni–S": 2.16, "Cu–S": 2.24, "Ni–Se": 2.32}, "neighbours": {"Cu": "3 S at 2.24 Å and 1 Se at 2.41 Å [CuS₃Se tetrahedron, angles 106 to 113°]", "Ni": "1 S at 2.16 Å and 3 Se at 2.32 Å [NiSSe₃ tetrahedron]", "Se": "3 Ni at 2.32 Å and 1 Cu at 2.41 Å", "S": "1 Ni at 2.16 Å and 3 Cu at 2.24 Å"}, "shortest_distances_of_other_pairs_Å": {"Cu–Ni": 3.51, "Cu–Cu": 3.72, "Ni–Ni": 3.72}, "lowest_mixture_of_other_formulas": [{"formula": "CuNi2Se4", "space_group": "Fd-3m", "share_of_atoms": 0.438, "formation_energy_eV_per_atom": -0.337, "structure_is_from": "Alexandria"}, {"formula": "Cu3S2", "space_group": "P-42_1m", "share_of_atoms": 0.312, "formation_energy_eV_per_atom": -0.267, "structure_is_by_analogy": true}, {"formula": "NiS", "space_group": "P6_3/mmc", "share_of_atoms": 0.25, "formation_energy_eV_per_atom": -0.486}], "energy_above_that_mixture_meV_per_atom": 65}, "structure": {"cell": {"a": 3.722, "c": 18.178}, "sites": [["Cu", "3a", 0, 0, 0], ["Ni", "3a", 0, 0, 0.4863], ["Se", "3a", 0, 0, 0.8674], ["S", "3a", 0, 0, 0.3672]], "relaxed_in": "r²SCAN", "before_relaxation": {"source": "a calculated one from the Alexandria database", "space_group": "R3m", "cell": {"a": 3.72, "c": 18.386}, "sites": [["Cu", "3a", 0, 0, 0], ["Ni", "3a", 0, 0, 0.4865], ["Se", "3a", 0, 0, 0.8681], ["S", "3a", 0, 0, 0.3686]]}}, "notes_on_the_results": {"notes": ["Through its 1 Se and 3 S, Cu shares corners with 6 Cu (Cu–S–Cu 113°) and 6 Ni. Through its 3 Se and 1 S, Ni shares corners with 6 Cu and 6 Ni (Ni–Se–Ni 107°).", "The formation energy is relative to fcc Cu, ferromagnetic fcc Ni, trigonal Se and orthorhombic S₈.", "In its magnetic order, a distortion strains the crystal by up to 0.4% and shifts atoms by up to 0.02 Å, which is averaged out in the structure that is given."]}, "run_times": {"relaxation_and_ground_state": ["The learned potential PET-OMat, first guess at the structure, which DFT may not use (4 atoms): 16 s on 4 vCPUs (AMD EPYC).", "r²SCAN single point, 5 runs: from 6 s (4 atoms, 108 k-points, spin-polarised) to 34 s (4 atoms, 784 k-points, spin-polarised, light settings) on 4 vCPUs (Intel Xeon), summing to 81 s.", "r²SCAN single point, 4 runs (8 atoms, spin-polarised): from 11 s (392 k-points, light settings) to 46 s (640 k-points) on 16 vCPUs (Intel Xeon), summing to 82 s.", "r²SCAN relaxation, 2 runs (4 atoms, 500 k-points, spin-polarised, 5 steps): 21 to 22 s each on 4 vCPUs (Intel Xeon).", "r²SCAN relaxation, 5 runs (spin-polarised): from 17 s (8 atoms, 270 k-points, 5 steps) to 97 s (8 atoms, 640 k-points, 4 steps) on 16 vCPUs (Intel Xeon), summing to 5.1 min.", "r²SCAN single point with band energies (8 atoms, 640 k-points, bands at 417 k-points, spin-polarised): 65 s on 16 vCPUs (Intel Xeon).", "Together these used 2.2 vCPU-hours."]}}